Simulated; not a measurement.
{"material": "amorphous SiO₂/largely crystalline HfO₂ with an oxide layer of 50% Ba and 50% Bi", "family": "dipole layers between amorphous silica and largely crystalline hafnia", "design": {"dopant": "Ba", "codopant": "Bi", "share": 50}, "added_cations_1e14_per_cm2": {"Ba": 3.63, "Bi": 3.63}, "method": "Learned potentials made this structure. NEP89 quenched the two films, and PET-MAD relaxed them, and then, with every mass set to 25 u, melted the middle of the stack at 5000 K, held it at 3200 K for 4.5 ps, cooled it to 1400 K in 9 ps and then to 100 K, and relaxed it. r²SCAN at 500 eV (PAW, Γ point, dipole correction) then relaxed it for up to 12 steps, towards 0.12 eV/Å. Atoms tagged 0 stayed where the potentials put them, and those tagged 2 moved as one body. The undoped stacks' and crystalline oxides' values were calculated beforehand in the DFT code, with the same PAW files. A threshold shift is the vacuum step of a blank, which is the same stack with a layer of HfO₂, less this stack's.", "check_against_measurements": "This method missed its check: for six elements, differences between mean shifts were 0.32 V off, where 0.25 was allowed and predicting no change gives 0.44. That supports a large change's direction, and not its size. The other quantities are unchecked. No measured shift was compared for Ba. No measured shift was compared for Bi.", "limits": "There is no silicon channel, gate metal or fixed charge, and the layer was put at the interface by hand. The potentials have no explicit long-range electrostatics. PET-MAD's energies favour large dipoles more than r²SCAN's do, so it probably exaggerates differences between layers. The slab's free faces can set its gap. The melt's height is fixed by an assumed volume for each oxide, which the added thickness mostly repeats.", "note": "This is one small glass. Its step scatters from glass to glass by 0.6 to 1.2 V, depending on the layer, so only the mean of many is a prediction. A state's shares are as the DFT code divides it among the atoms, and another division would give other shares.", "zero_of_the_shifts": "The blank only adds HfO₂ to HfO₂, which should shift nothing, yet its vacuum step lies 0.26 ± 0.05 V from that of the stack with no layer, for an unknown cause. So the zero of these shifts is unsure by about that much, and those from the blank were mostly more negative than the measured ones.", "threshold_shift_of_all_cells_V": {"mean": -1.156, "standard_error": 0.077, "cells": 127, "mean_from_the_stack_with_no_layer": -0.893}, "r2SCAN": {"vacuum_step_hafnia_less_silica_eV": -0.437, "slab_gap_eV": 3.619, "highest_filled_state_shares": {"O": 0.83, "Si": 0.0, "Hf": 0.04, "Bi": 0.12, "Ba": 0.01}, "lowest_empty_state_shares": {"O": 0.46, "Si": 0.02, "Hf": 0.05, "Bi": 0.43, "Ba": 0.04}, "threshold_shift_V": -1.265, "largest_force_left_eV_per_angstrom": 0.294, "dopants": {"Ba": {"effective_coordination_number": 5.91, "oxygen_bond_angstrom": 2.778, "share_of_its_oxygens_on_Si": 0.43, "share_of_its_oxygens_on_Hf": 0.57}, "Bi": {"effective_coordination_number": 3.91, "oxygen_bond_angstrom": 2.204, "share_of_its_oxygens_on_Si": 0.31, "share_of_its_oxygens_on_Hf": 0.56}}, "Si_O_Si_bridges": 44, "oxygens_on_one_Si": 8, "O_O_bonds": 0}, "structure_from_the_learned_potentials": {"cell_angstrom": [10.5, 10.5, 30.0], "elements": "O O O O O Si Si Si Si O Si Si O O O O O O O O Si Si O O Si Si O O O O Si O O Si Si O O Si O O Si Si Si Si O Si O O O O O O Si Si O O O Si O O O O O Si O O O O O Si O O Hf O Hf Hf Hf Hf O O O O O O O O O O O Hf O O O O O O O O O O O O O O Hf Hf Hf O O O O O Hf Hf Hf O O O O O Hf Hf Hf Hf Hf Hf O Hf O Hf Hf O O O O O Hf Hf O O Hf O O O Bi O O O O Ba O O O Ba Bi O O Bi Ba Bi O Ba", "tags": "011010011110010011100101011000111100001111111011100001110000000000111001221111211121211221222121121212211212212121211212122122221122111121222112111111111111111111", "positions_angstrom": [[1.5, 6.109, 8.828], [8.383, 5.414, 15.098], [1.073, 10.384, 11.61], [9.453, 1.032, 5.501], [9.493, 8.92, 11.811], [4.208, 8.184, 6.506], [9.647, 2.476, 6.296], [9.05, 5.849, 11.489], [10.388, 9.687, 10.703], [3.838, 9.383, 10.866], [7.203, 4.288, 9.775], [3.072, 6.487, 8.694], [7.533, 4.379, 8.197], [9.942, 5.652, 12.842], [8.498, 3.562, 5.882], [2.8, 2.696, 7.82], [2.223, 1.617, 10.108], [9.344, 3.356, 13.704], [5.23, 7.411, 11.967], [9.347, 2.106, 7.859], [7.524, 4.675, 6.611], [9.629, 4.836, 14.307], [7.769, 8.031, 7.94], [2.46, 1.901, 12.851], [6.704, 9.218, 7.97], [0.289, 7.134, 9.147], [7.769, 6.789, 11.854], [3.265, 4.152, 5.736], [8.193, 6.123, 6.226], [9.105, 8.671, 5.7], [1.581, 1.489, 11.619], [5.458, 2.748, 12.363], [0.125, 2.295, 11.678], [6.498, 1.985, 11.409], [9.963, 10.041, 6.012], [0.976, 9.902, 5.493], [5.645, 8.907, 6.784], [2.952, 1.328, 8.685], [5.92, 0.501, 11.145], [9.633, 0.71, 13.636], [6.256, 6.187, 11.759], [3.738, 7.843, 11.422], [9.418, 2.083, 12.758], [5.663, 3.749, 13.652], [9.938, 6.46, 10.317], [2.338, 2.895, 6.263], [7.967, 1.787, 12.06], [3.513, 6.751, 10.227], [6.141, 5.419, 10.31], [3.351, 7.867, 7.859], [0.69, 3.065, 6.131], [9.98, 10.101, 7.634], [4.397, 5.188, 6.374], [4.99, 10.212, 10.084], [5.913, 9.102, 9.369], [4.237, 3.987, 14.374], [5.934, 4.643, 6.171], [2.359, 10.478, 6.108], [3.961, 5.355, 7.942], [3.424, 9.337, 5.686], [2.252, 0.192, 7.74], [2.692, 1.472, 5.513], [4.458, 0.77, 8.948], [8.807, 7.499, 6.833], [10.143, 7.243, 7.696], [4.354, 6.725, 5.759], [9.427, 0.291, 9.956], [8.469, 4.474, 10.81], [6.652, 2.785, 10.01], [9.003, 0.622, 8.416], [7.481, 0.161, 7.986], [2.602, 7.664, 12.529], [3.939, 4.946, 24.078], [5.089, 3.195, 24.503], [7.917, 8.228, 20.245], [4.038, 5.003, 16.281], [8.287, 4.702, 20.221], [0.017, 6.698, 19.057], [10.339, 3.205, 24.507], [1.521, 5.228, 18.613], [1.521, 3.303, 20.88], [5.963, 5.472, 15.943], [2.647, 3.203, 24.454], [2.99, 6.552, 15.446], [5.409, 4.947, 22.689], [6.759, 4.919, 18.9], [6.764, 3.134, 20.786], [5.408, 8.448, 22.687], [10.335, 10.204, 24.502], [0.614, 3.814, 17.179], [7.894, 10.202, 24.452], [7.936, 8.452, 22.495], [5.41, 1.45, 22.684], [9.68, 2.683, 16.498], [2.644, 10.2, 24.45], [1.254, 6.741, 20.803], [3.937, 9.085, 19.239], [2.688, 1.455, 22.495], [4.37, 1.288, 19.232], [2.686, 8.454, 22.49], [1.485, 10.257, 20.803], [5.086, 10.199, 24.5], [5.084, 6.697, 24.502], [4.275, 4.442, 19.705], [5.311, 6.362, 19.435], [1.274, 10.205, 22.977], [5.486, 10.202, 18.716], [7.937, 4.951, 22.497], [10.335, 6.701, 24.503], [9.367, 2.947, 20.323], [7.892, 6.705, 24.453], [6.932, 1.413, 18.639], [6.528, 3.199, 22.977], [7.978, 1.395, 20.358], [1.278, 3.205, 22.979], [1.054, 2.049, 18.322], [9.171, 6.526, 20.568], [7.939, 1.454, 22.496], [5.09, 3.27, 17.148], [7.896, 3.202, 24.454], [2.502, 5.026, 20.355], [3.937, 8.448, 24.075], [9.187, 8.452, 24.08], [5.416, 2.909, 19.053], [6.524, 6.699, 22.978], [9.19, 4.951, 24.081], [2.643, 6.704, 24.446], [3.942, 1.448, 24.078], [4.289, 6.513, 17.728], [0.67, 1.593, 20.15], [6.525, 10.2, 22.977], [0.158, 8.454, 22.69], [6.434, 8.145, 18.853], [9.556, 0.399, 19.733], [6.701, 6.695, 20.909], [3.728, 6.775, 20.559], [9.191, 1.454, 24.082], [2.459, 8.497, 20.326], [0.16, 1.458, 22.691], [2.688, 4.949, 22.493], [1.272, 6.703, 22.974], [9.133, 8.155, 18.586], [0.45, 4.897, 15.205], [0.158, 4.953, 22.688], [3.172, 8.218, 16.888], [2.46, 3.646, 16.411], [0.625, 8.621, 9.725], [9.3, 8.761, 14.798], [6.649, 2.925, 14.614], [7.404, 7.48, 16.423], [9.496, 5.048, 18.4], [1.497, 8.111, 18.522], [1.838, 9.839, 15.404], [2.204, 4.961, 13.235], [7.355, 3.87, 16.397], [6.127, 5.152, 12.977], [6.905, 10.09, 20.696], [1.008, 8.914, 13.782], [10.071, 0.257, 16.973], [8.218, 9.667, 13.296], [5.148, 9.886, 16.82], [3.634, 1.503, 15.48]]}, "structure_after_r2SCAN": {"cell_angstrom": [10.5, 10.5, 30.0], "elements": "O O O O O Si Si Si Si O Si Si O O O O O O O O Si Si O O Si Si O O O O Si O O Si Si O O Si O O Si Si Si Si O Si O O O O O O Si Si O O O Si O O O O O Si O O O O O Si O O Hf O Hf Hf Hf Hf O O O O O O O O O O O Hf O O O O O O O O O O O O O O Hf Hf Hf O O O O O Hf Hf Hf O O O O O Hf Hf Hf Hf Hf Hf O Hf O Hf Hf O O O O O Hf Hf O O Hf O O O Bi O O O O Ba O O O Ba Bi O O Bi Ba Bi O Ba", "tags": "011010011110010011100101011000111100001111111011100001110000000000111001221111211121211221222121121212211212212121211212122122221122111121222112111111111111111111", "positions_angstrom": [[1.5, 6.109, 8.828], [8.143, 5.446, 14.975], [1.082, 10.379, 11.524], [9.453, 1.032, 5.501], [9.596, 8.816, 11.827], [4.208, 8.184, 6.506], [9.647, 2.476, 6.296], [8.926, 5.941, 11.393], [10.413, 9.642, 10.71], [3.818, 9.391, 10.86], [7.106, 4.314, 9.742], [3.072, 6.487, 8.694], [7.533, 4.379, 8.197], [9.751, 5.792, 12.782], [8.498, 3.562, 5.882], [2.8, 2.696, 7.82], [2.226, 1.664, 10.088], [9.368, 3.465, 13.576], [5.136, 7.418, 11.991], [9.347, 2.106, 7.859], [7.524, 4.675, 6.611], [9.436, 4.96, 14.212], [7.769, 8.031, 7.94], [2.436, 1.858, 12.794], [6.704, 9.218, 7.97], [0.294, 7.137, 9.136], [7.648, 6.909, 11.668], [3.265, 4.152, 5.736], [8.193, 6.123, 6.226], [9.105, 8.671, 5.7], [1.543, 1.42, 11.569], [5.336, 2.784, 12.218], [0.131, 2.321, 11.659], [6.435, 2.023, 11.332], [9.963, 10.041, 6.012], [0.976, 9.902, 5.493], [5.645, 8.907, 6.784], [2.952, 1.328, 8.685], [5.918, 0.507, 11.122], [9.506, 0.808, 13.6], [6.165, 6.228, 11.654], [3.664, 7.855, 11.412], [9.355, 2.139, 12.689], [5.548, 3.8, 13.497], [9.894, 6.445, 10.246], [2.338, 2.895, 6.263], [7.921, 1.941, 11.948], [3.499, 6.761, 10.218], [6.027, 5.46, 10.203], [3.351, 7.867, 7.859], [0.69, 3.065, 6.131], [9.98, 10.101, 7.634], [4.397, 5.188, 6.374], [4.98, 10.203, 10.081], [5.904, 9.092, 9.364], [4.074, 4.077, 14.095], [5.934, 4.643, 6.171], [2.359, 10.478, 6.108], [3.961, 5.355, 7.942], [3.424, 9.337, 5.686], [2.252, 0.192, 7.74], [2.692, 1.472, 5.513], [4.458, 0.77, 8.948], [8.807, 7.499, 6.833], [10.143, 7.243, 7.696], [4.354, 6.725, 5.759], [9.398, 0.232, 9.956], [8.354, 4.535, 10.78], [6.55, 2.809, 9.918], [9.003, 0.622, 8.416], [7.481, 0.161, 7.986], [2.499, 7.665, 12.474], [3.756, 4.952, 23.792], [4.906, 3.2, 24.217], [7.736, 8.231, 19.977], [3.808, 5.012, 16.022], [8.1, 4.734, 19.973], [-0.174, 6.718, 18.768], [10.156, 3.21, 24.221], [1.394, 5.242, 18.299], [1.338, 3.31, 20.58], [5.704, 5.427, 15.615], [2.464, 3.208, 24.168], [2.605, 6.69, 15.295], [5.226, 4.952, 22.403], [6.585, 4.931, 18.616], [6.586, 3.161, 20.516], [5.225, 8.453, 22.401], [10.152, 10.209, 24.216], [0.449, 3.844, 16.945], [7.71, 10.208, 24.166], [7.752, 8.457, 22.209], [5.227, 1.455, 22.398], [9.433, 2.821, 16.254], [2.461, 10.205, 24.164], [1.063, 6.745, 20.511], [3.736, 9.188, 19.008], [2.505, 1.46, 22.208], [4.192, 1.329, 19.01], [2.503, 8.459, 22.204], [1.277, 10.262, 20.517], [4.903, 10.204, 24.213], [4.901, 6.702, 24.216], [4.113, 4.455, 19.532], [5.134, 6.352, 19.181], [1.091, 10.21, 22.69], [5.357, 10.259, 18.542], [7.754, 4.956, 22.211], [10.152, 6.706, 24.217], [9.196, 2.976, 20.074], [7.709, 6.71, 24.167], [6.741, 1.486, 18.376], [6.344, 3.204, 22.691], [7.82, 1.437, 20.082], [1.094, 3.21, 22.693], [0.899, 2.065, 18.012], [9.005, 6.554, 20.301], [7.756, 1.459, 22.21], [4.724, 3.358, 16.938], [7.713, 3.208, 24.168], [2.314, 5.038, 20.088], [3.754, 8.453, 23.789], [9.004, 8.457, 23.794], [5.217, 2.947, 18.804], [6.34, 6.704, 22.692], [9.007, 4.956, 23.795], [2.46, 6.709, 24.16], [3.759, 1.454, 23.792], [4.155, 6.502, 17.438], [0.496, 1.602, 19.846], [6.342, 10.205, 22.691], [-0.025, 8.459, 22.404], [6.215, 8.166, 18.638], [9.373, 0.446, 19.394], [6.546, 6.661, 20.625], [3.533, 6.808, 20.249], [9.008, 1.459, 23.796], [2.271, 8.514, 20.073], [-0.023, 1.463, 22.405], [2.505, 4.954, 22.206], [1.089, 6.708, 22.688], [8.94, 8.168, 18.325], [0.229, 5.168, 15.129], [-0.025, 4.958, 22.402], [3.042, 8.349, 16.787], [2.188, 3.621, 15.909], [0.654, 8.606, 9.696], [8.975, 8.782, 14.84], [6.47, 2.914, 14.473], [7.006, 7.567, 16.174], [9.341, 5.041, 18.182], [1.335, 8.126, 18.249], [1.714, 9.499, 15.243], [1.845, 4.396, 13.037], [7.204, 3.896, 16.228], [6.158, 5.141, 12.826], [6.738, 10.119, 20.397], [1.09, 7.871, 14.118], [9.897, 0.253, 16.573], [8.231, 9.664, 13.179], [5.149, 9.984, 16.634], [3.576, 1.462, 15.26]]}, "run_times": ["melt and quench of 2 cells with the learned potential PET-MAD, 64 runs (162 atoms): 2,281 to 5,493 s each on 4 vCPUs (AMD EPYC, Intel Xeon).", "r²SCAN relaxation, 128 runs (162 atoms): 98 to 1,058 s each on 16 vCPUs (AMD EPYC, Intel Xeon).", "HSE06 single point, 4 runs (162 atoms): 398 to 1,083 s each on 16 vCPUs (AMD EPYC, Intel Xeon)."]}